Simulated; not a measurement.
{"formula": "Li3Ca2USe6", "space_group": "C2/m", "property": "electric field gradients and quadrupole couplings", "method": {"name": "r²SCAN", "program": "dft", "known_error": "In our tests on 74 crystals, none a known magnet or with a U, 83 quadrupole couplings lay typically 10% from the measured ones, but small ones can be far off, and in four salts with nearly degenerate d orbitals Fe's Mössbauer splittings were mostly 1.6 to 3 times too large."}, "notes": ["The gradients are for atoms at rest. Vzz is the tensor's principal value of largest size. A coupling is the size of eQVzz/h, for the isotope's tabulated quadrupole moment Q (Stone, IAEA, INDC(NDS)-0833, 2021). A site's number counts its element's sites in the structure's order.", "Spin–orbit coupling is left out, which can move the gradients at and beside U. In our tests it moved some heavy elements' by next to nothing, and Bi's in Bi₂Se₃ by over half.", "The gradients are those of the magnetic state, whose order, uneven filling of the orbitals or slight distortion can give a site a gradient or an asymmetry that the structure's symmetry forbids. Where it makes a site's atoms differ, the largest is given. An NQR line leaves out the hyperfine field of that order, which would split it.", "The remaining notes are on the crystal's structure and ground state.", "A partly filled 5f shell has several states in r²SCAN, and a calculation can end in one that is up to 0.1 eV per atom above the lowest, with another gap and another ranking of the magnetic orders.", "The ground state's moments on uranium are the spins alone, without the orbital moments that spin–orbit coupling brings. The real moments on uranium, and their order, may be quite different, or they may vanish.", "r²SCAN puts the filled 5f levels of uranium too high and the empty ones too low, so the real gap may be much wider than r²SCAN's.", "With spin–orbit coupling a gap in r²SCAN is usually too narrow, so it needn't be nearer the real one than the gap without.", "r²SCAN can choose the wrong magnetic order, or give one to a crystal that really has none."], "caution": "Some of these results are doubtful; see the notes after them.", "structure": {"cell": {"a": 7.102, "b": 12.372, "c": 6.859, "beta": 109.79}, "sites": [["Li", "2a", 0, 0, 0], ["Li", "4g", 0, 0.3479, 0], ["Ca", "4h", 0, 0.1683, 0.5], ["U", "2d", 0, 0.5, 0.5], ["Se", "4i", 0.2631, 0, 0.7463], ["Se", "8j", 0.2395, 0.3431, 0.7538]], "relaxed_in": "r²SCAN", "starting_structure": "a calculated one from the Alexandria database"}, "values": {"sites": {"Li1": {"Vzz_1e21_V_per_m2": 0.062, "asymmetry": 0.22, "Vzz_axis": "towards a neighbouring Se", "isotope": "7Li", "quadrupole_coupling_size_MHz": 0.06, "highest_NQR_line_MHz": 0.03}, "Li2": {"Vzz_1e21_V_per_m2": -0.044, "asymmetry": 0.07, "Vzz_axis": "towards a neighbouring Se", "isotope": "7Li", "quadrupole_coupling_size_MHz": 0.042, "highest_NQR_line_MHz": 0.021}, "Ca": {"Vzz_1e21_V_per_m2": 0.52, "asymmetry": 0.49, "isotope": "43Ca", "quadrupole_coupling_size_MHz": 0.509, "highest_NQR_line_MHz": 0.106}, "U": {"Vzz_1e21_V_per_m2": null}, "Se1": {"Vzz_1e21_V_per_m2": -1.66, "asymmetry": 0.53}, "Se2": {"Vzz_1e21_V_per_m2": 1.46, "asymmetry": 0.81}}}, "ground_state": {"method": "r²SCAN", "program": "dft", "energy_above_hull_meV_per_atom": 0, "magnetic_order": "antiferromagnetic"}, "notes_on_the_results": {"notes": ["In 10²¹ V/m², Vzz comes out as −1.5 (asymmetry 0.31) at U. That isn't given as a value, since the f shell may be partly filled, and this calculation can't be relied on for which of its orbitals are filled.", "Where the asymmetry is near 1, Vzz's sign and axis say little.", "The remaining notes are on the crystal's structure and ground state.", "The ground state's band edges weren't searched for again with spin–orbit coupling, so its gap with that may be too wide."]}, "run_times": {"this_property": ["r²SCAN single point with electric field gradients (24 atoms, 80 k-points, spin-polarised): 60 s on 16 vCPUs (Intel Xeon)."]}}